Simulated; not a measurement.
{"material": "Ce(111) on Mo₂N(100) (anti-anatase structure)", "family": "metal films on ceramics with which they would react", "design": {"metal": "Ce(111)", "substrate": "Mo2N(100)"}, "method": "The DFT code. r²SCAN+rVV10 with PAW at 450 eV, with spin where the film is Fe, Co, Ni or Cr. A film of four planes (six for Ga, Sb and Bi) is strained to share a cell with the ceramic's slab, usually of up to 140 atoms. PET-MAD picks the best of 16 placings, and DFT relaxes the ceramic's upper half and the film's two nearest planes, with the rest of the film rigid. Barriers use the bulk's HSE06 band edges. Each material's crystal, surface energy and band edges were calculated once beforehand, and aren't among a design's timed runs.", "check_against_measurements": {"summary": "This method failed its check. On 45 pairs that would react, changes in the work of adhesion were 1.3 J/m² from those of liquid drops, mostly read at second hand, where 0.45 was allowed and predicting none gives 0.94. Under half of the large changes had the right sign. The drops' works were divided by 0.78, for temperature. A real drop lies on the products of its reaction, while this film lies on the unreacted crystal. The angle was not scored, and the height and any barrier are unchecked.", "properties": {}}, "no_result": "A structure did not settle.", "run_times": ["search of a film's placings with PET-MAD (76 atoms): 49 s on 16 vCPUs (AMD EPYC).", "r²SCAN+rVV10 relaxation of a slab, 10 runs (28 to 76 atoms): 2,635 to 6,877 s each on 16 vCPUs (AMD EPYC, Intel Xeon).", "r²SCAN+rVV10 relaxation of a slab (48 atoms): 131 s on 16 vCPUs (Intel Xeon)."]}